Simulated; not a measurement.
{"formula": "Np(HF2)F4", "space_group": "C2/m", "property": "refractive index and optical absorption", "method": {"name": "r²SCAN+rVV10 by independent particles, moved to HSE06's gap, without excitons, local fields, phonons or spin–orbit coupling", "program": "dft", "known_error": "We have no test on magnets, and in our tests on 54 other crystals with direct gaps over 1.2 eV, it missed the refractive index measured below the gap by 3% on average."}, "notes": ["Spin–orbit coupling, which is left out, splits a partly filled f shell, and may change the gap and this spectrum markedly.", "The onsets share the error of HSE06's gap. We have no test on such magnets, and in our tests on four magnetic dioxides of actinides HSE06 missed the measured gap by 0.3 eV on average.", "The remaining notes are on the crystal's structure and ground state.", "A partly filled 5f shell has several states in r²SCAN, and a calculation can end in one that is up to 0.1 eV per atom above the lowest, with another gap and another ranking of the magnetic orders.", "The ground state's moments on neptunium are the spins alone, without the orbital moments that spin–orbit coupling brings. The real moments on neptunium, and their order, may be quite different, or they may vanish.", "r²SCAN puts the filled 5f levels of neptunium too high and the empty ones too low, so the real gap may be much wider than r²SCAN's, as it was by 1.5 to 2 eV in our tests of three dioxides.", "r²SCAN+rVV10 can choose the wrong magnetic order, or give one to a crystal that really has none."], "caution": "Some of these results are doubtful; see the notes after them.", "structure": {"cell": {"a": 5.121, "b": 8.593, "c": 4.85, "beta": 97.55}, "sites": [["Np", "2a", 0, 0, 0], ["H", "2d", 0, 0.5, 0.5], ["F", "4i", 0.3818, 0, 0.2849], ["F", "8j", 0.1397, 0.1651, 0.7668]], "relaxed_in": "r²SCAN+rVV10", "starting_structure": "a calculated one from the Alexandria database"}, "values": {"refractive_index_at_long_wavelengths": 1.58, "electronic_permittivity": 2.49, "refractive_index_at_589_nm": 1.59, "refractive_index_at_589_nm_by_polarisation": {"at 30° from a": 1.52, "along b": 1.62, "at 23° from c": 1.64}, "birefringence_at_long_wavelengths": 0.112, "birefringence_at_589_nm": 0.118, "abbe_number": 54, "onset_of_direct_absorption_at_1_per_μm_eV": 4.34, "onset_above_band_gap_eV": 0.63, "onset_of_direct_absorption_at_10_per_μm_eV": 6.79, "direct_absorption_at_589_nm_per_μm": 0, "efficiency_of_an_ideal_solar_cell_0.5_μm_thick_by_direct_absorption_percent": 0.0}, "ground_state": {"method": "r²SCAN+rVV10", "program": "dft", "energy_above_hull_meV_per_atom": 44, "magnetic_order": "ferromagnetic", "kind_of_order_is_decided_in_this_method": false}, "notes_on_the_results": {"notes": ["Every transition is moved up by 2.31 eV, which makes the least direct gap 3.74 eV, as in HSE06. The band gap in HSE06 is 3.70 eV, and without phonons nothing is absorbed between the two.", "The transition across r²SCAN+rVV10's least direct gap, at Γ, is forbidden or nearly so: its Kane energy 2|p|²/m is under 0.01 eV. No transition at that point up to 3.0 eV higher has a mean Kane energy of 1 eV.", "Direct absorption that is under 1 per μm, but can still matter in a thick piece, begins at the least direct gap of 3.74 eV.", "Some polarisation reaches 1 per μm at 4.23 eV, but from 5.34 to 6.35 eV none does, and only at 6.52 eV do they all. The first polarisation lies along b and the last at 37° from a, 90° apart. In between, the strongest absorption falls back to 0.00 per μm, at 5.52 eV.", "Up to 11 eV, the mean ε₂, smoothed by 0.1 eV, has peaks of 1.4 at 7.8 eV and 3.0 at 9.8 eV.", "The shift exceeds the gap that it corrects, so the strength of the absorption near the edge is uncertain. Where that absorption is strong, the index is uncertain too, even at long wavelengths. In a magnet one shift for all transitions is crude, and those within an ion's own shell, which colour many such crystals, are missing. Local fields would lower the index and the absorption most for light polarised perpendicular to its chains. With Np, spin–orbit coupling could lower the edge by anything from almost nothing to about 1.2 eV, and no value from this spectrum is corrected for that. If p, d or f levels of Np form a band edge, spin–orbit coupling mixes them, which can brighten a weak or forbidden transition, though not one that parity forbids, and can shrink the spread between polarisations. r²SCAN+rVV10 misplaces the f levels of Np, so the transitions from or to them are unreliable.", "A weaker band lies below the main absorption, and the onset at 1 per μm may be either's.", "The remaining notes are on the crystal's structure and ground state.", "The magnetic order is undecided, since the lowest states are too close to rank with confidence."]}, "run_times": {"this_property": ["HSE06 single point with band energies, 2 runs (8 atoms, 64 k-points, bands at 1 k-point, spin-polarised): 50 to 56 s each on 16 vCPUs (Intel Xeon).", "PBEsol+U single point, 2 runs (8 atoms, 3×3×3 k-mesh, spin-polarised): 5 to 8 s each on 4 vCPUs (Intel Xeon).", "PBEsol+U search for the lowest filling of the orbitals (8 atoms, 3×3×3 k-mesh, spin-polarised, light settings): 18 s on 4 vCPUs (Intel Xeon).", "r²SCAN+rVV10 single point with independent-particle optics, 2 runs (8 atoms, 8×8×8 k-mesh, spin-polarised): 48 s (1 k-point for the optics, 23 empty bands) and 2.3 min (36 empty bands, k·p interpolation between the k-points) on 16 vCPUs (Intel Xeon).", "Together these used 79 vCPU-minutes."]}}